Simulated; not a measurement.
{"material": "Fm-3m PtSn₂(110) on Pm-3m LaZn(110)", "family": "joints between two conductors", "design": {"substrate": "LaZn", "film": "PtSn2", "fit": 1}, "method": "One abrupt interface between two stoichiometric slabs in vacuum, at 0 K, with the film strained to the substrate. Indices are on the axes of each space group's standard setting. Each crystal was relaxed beforehand in r²SCAN+rVV10 in VASP. The learned potential PET-MAD ranked its faces and endings, and with D3 chose the arrangement, and but for magnetic metals and some other magnets set the film's thinning and inner displacements and each slab's far face, which DFT holds as they are. r²SCAN+rVV10 in our DFT code (PAW, 480 eV, dipole correction) relaxed up to 6 Å on each side of the interface, and the same atoms of each slab alone, for up to three pairs of endings. The values are those of the pair with the highest work of separation less the cost of its two cuts, which is the potential's less what the bare slabs gain in DFT.", "check_against_measurements": {"summary": "The works were compared with published values for 30 pairs. The 6 pairs of solid elements, whose values rest on estimated surface energies, were 0.27 J/m² off (root mean square), but the 24 of a metal on a carbide, nitride or boride, mostly measured as liquid drops and then raised by 28% (the median by which the solid metals' calculated surface energies exceed their liquids' measured surface tensions), were 1.3 J/m² too high on average, and their differences hardly beat predicting none (1.15 against 1.26 J/m²). The work functions of 41 faces, nearly all of elements, were 0.31 eV off, and 0.11 eV too low on average. Works between other compounds, and the distance, are unchecked. About a fifth of the library was added after this comparison: most of its magnets, ordered alloys and semimetals, every crystal of over 24 atoms, and those with Pr, Nd or a noble gas.", "properties": {"work of separation": {"bar": "missed, with an error in a change of 1.18 J/m², against a bar of 0.45 and 1.44 for predicting no change", "least_change_taken_as_resolved": "1.45 J/m²"}, "contact potential": {"bar": "missed, with an error in a change of 0.41 eV, against a bar of 0.30 and 0.82 for predicting no change", "least_change_taken_as_resolved": "0.45 eV"}}}, "warnings": ["Nothing tests how far the two crystals would react in time, or whether this interface could be grown. Other faces, endings or oxygen contents can give very different values."], "caution": "Some of these results are doubtful; see the notes after them.", "substrate": {"formula": "LaZn", "space_group": "Pm-3m", "lattice_lengths_A": [3.736, 3.736, 3.736], "face": "(110)", "cells_in_the_ending": 1, "outer_planes_before_relaxing": "LaZn, LaZn at 2.6 Å", "on_the_relaxed_bare_face": "each element's outermost atom lies at a depth of 0.0 Å for La and 0.2 Å for Zn", "bare_work_function_eV": 3.11}, "film": {"formula": "PtSn2", "space_group": "Fm-3m", "lattice_lengths_A": [6.455, 6.455, 6.455], "face": "(110)", "cells_in_the_ending": 1, "outer_planes_before_relaxing": "PtSn₂, PtSn₂ at 2.3 Å", "on_the_relaxed_bare_face": "each element's outermost atom lies at a depth of 0.0 Å for Sn and 0.3 Å for Pt", "note": "The lattice lengths are the unstrained crystal's, and the bare levels the strained film's.", "bare_work_function_eV": 4.54}, "fit": "2 cells of PtSn₂(110) on 3 of LaZn(110), with [001] along [1-11], in 59.2 Å² and 66 atoms; the film is strained by +0.3% and +0.3% in the plane and −0.1% along its normal", "values": {"work_of_separation_J_per_m2": 1.96, "shortest_distance_across_A": 2.63, "contact_potential_eV": 1.43}, "standard_errors": {}, "definitions": {"work_of_separation_J_per_m2": "The energy to part the interface into two relaxed slabs, with the film still strained.", "shortest_distance_across_A": "The shortest distance between an atom of the substrate and one of the film.", "contact_potential_eV": "The film's work function less the substrate's, on the bare faces that join."}, "search": ["the learned potential PET-MAD, with D3's dispersion, relaxed 32 placings, and has a work of separation of 2.17 J/m² for this one", "LaZn ends, before relaxing and in one cell of its face, in LaZn, LaZn at 2.6 Å", "PtSn₂ ends, before relaxing and in one cell of its face, in PtSn₂, PtSn₂ at 2.3 Å"], "other_endings": [], "bonding": "shortest distance across 2.63 Å (Pt–Zn, the film's atom first); contacts within 1.17 times their covalent radii and 0.7 Å of both atoms' shortest: Pt–Zn 3.4 per nm² at 2.63–2.68 Å, Sn–Zn 1.7 per nm² at 2.98 Å, Sn–La 16.9 per nm² at 3.14–3.85 Å", "structure": {"cell_A": [[3.736, 5.284, 0.0], [-7.473, 5.284, 0.0], [0.0, 0.0, 38.4]], "symbols": "La Zn La Zn La Zn La Zn La Zn La Zn La Zn La Zn La Zn La Zn La Zn La Zn La Zn La Zn La Zn Pt Sn Sn Pt Sn Sn Pt Sn Sn Pt Sn Sn Pt Sn Sn Pt Sn Sn Pt Sn Sn Pt Sn Sn Pt Sn Sn Pt Sn Sn Pt Sn Sn Pt Sn Sn", "substrate_atoms": 30, "positions_from_the_learned_potential_A": [[-3.74, 5.27, 7.0], [-1.86, 7.91, 7.13], [-3.73, 7.93, 9.68], [-1.86, 5.29, 9.51], [-3.74, 5.28, 12.24], [-1.87, 7.93, 12.24], [-3.86, 7.71, 14.9], [-2.14, 5.06, 15.11], [-3.7, 4.61, 18.01], [-2.29, 7.71, 17.48], [-3.74, 10.55, 7.0], [-5.6, 7.91, 7.13], [0.0, 2.64, 9.68], [-5.6, 5.29, 9.51], [0.0, 0.0, 12.24], [-5.6, 7.93, 12.24], [0.23, 2.96, 14.65], [-5.87, 5.22, 15.2], [0.44, 1.37, 18.11], [-4.74, 8.96, 17.49], [-0.0, 5.27, 7.0], [-1.86, 2.63, 7.13], [-3.73, 2.64, 9.68], [1.87, 5.29, 9.51], [0.0, 5.28, 12.24], [-1.87, 2.64, 12.24], [-0.2, 7.76, 14.7], [2.54, 5.48, 15.3], [0.14, 5.55, 17.24], [-1.78, 2.78, 16.74], [-5.4, 5.59, 31.14], [-2.59, 5.6, 31.4], [-0.74, 8.21, 31.4], [-1.67, 6.91, 28.97], [-2.62, 9.53, 29.05], [-4.46, 6.93, 29.05], [-5.41, 5.58, 26.76], [-2.61, 5.58, 26.76], [-0.73, 8.23, 26.76], [-1.67, 6.91, 24.48], [-2.61, 9.54, 24.48], [-4.47, 6.91, 24.48], [-5.4, 5.59, 22.2], [-2.59, 5.6, 22.2], [-0.72, 8.23, 22.22], [-1.58, 6.88, 19.92], [-2.62, 9.45, 19.94], [-4.38, 7.06, 19.94], [-1.66, 2.94, 31.14], [1.15, 2.96, 31.4], [2.99, 5.57, 31.4], [2.07, 4.26, 28.97], [1.12, 6.89, 29.05], [-0.72, 4.29, 29.05], [-1.67, 2.94, 26.76], [1.13, 2.94, 26.76], [3.0, 5.59, 26.76], [2.07, 4.26, 24.48], [1.13, 6.9, 24.48], [-0.73, 4.26, 24.48], [-1.67, 2.95, 22.24], [1.14, 2.96, 22.2], [2.99, 5.6, 22.2], [2.02, 4.34, 19.93], [1.18, 7.0, 19.87], [-0.75, 4.22, 19.94]], "relaxed_positions_A": [[-3.74, 5.27, 7.0], [-1.86, 7.91, 7.13], [-3.73, 7.93, 9.68], [-1.86, 5.29, 9.51], [-3.74, 5.28, 12.24], [-1.87, 7.93, 12.24], [-3.71, 7.82, 14.96], [-2.07, 4.95, 15.05], [-3.72, 4.81, 17.86], [-2.23, 7.76, 17.61], [-3.74, 10.55, 7.0], [-5.6, 7.91, 7.13], [0.0, 2.64, 9.68], [-5.6, 5.29, 9.51], [0.0, 0.0, 12.24], [-5.6, 7.93, 12.24], [0.19, 2.81, 14.72], [-5.77, 5.26, 15.2], [0.34, 1.54, 18.45], [-4.67, 8.98, 17.6], [-0.0, 5.27, 7.0], [-1.86, 2.63, 7.13], [-3.73, 2.64, 9.68], [1.87, 5.29, 9.51], [0.0, 5.28, 12.24], [-1.87, 2.64, 12.24], [-0.19, 7.59, 14.74], [2.64, 5.42, 15.47], [0.17, 5.59, 17.33], [-1.78, 2.85, 16.83], [-5.42, 5.63, 31.25], [-2.6, 5.65, 31.51], [-0.76, 8.26, 31.51], [-1.68, 6.95, 29.08], [-2.63, 9.58, 29.16], [-4.47, 6.98, 29.16], [-5.42, 5.63, 26.87], [-2.62, 5.63, 26.87], [-0.75, 8.28, 26.87], [-1.68, 6.95, 24.6], [-2.62, 9.59, 24.6], [-4.49, 6.95, 24.59], [-5.44, 5.64, 22.34], [-2.63, 5.64, 22.32], [-0.75, 8.27, 22.33], [-1.63, 6.91, 20.07], [-2.56, 9.51, 20.0], [-4.37, 7.1, 20.03], [-1.68, 2.99, 31.25], [1.13, 3.01, 31.51], [2.98, 5.62, 31.51], [2.05, 4.31, 29.08], [1.1, 6.93, 29.16], [-0.74, 4.33, 29.16], [-1.68, 2.99, 26.87], [1.12, 2.99, 26.87], [2.99, 5.63, 26.87], [2.05, 4.31, 24.6], [1.12, 6.95, 24.6], [-0.75, 4.31, 24.59], [-1.67, 2.99, 22.35], [1.15, 3.02, 22.29], [2.98, 5.64, 22.29], [2.05, 4.42, 20.02], [1.1, 7.08, 19.98], [-0.77, 4.32, 20.07]], "largest_force_eV_per_A": 0.044}, "notes_on_the_results": {"warnings": ["The joined cell has rearranged, moving an atom of La in LaZn by 1.8 Å, and another search could end elsewhere.", "In the joined cell, through much of the slab of LaZn, some distances between neighbours have changed by about 0.4 Å beyond any strain, so it may no longer have the structure that is named."]}, "run_times": ["structure search with the learned potential PET-MAD and D3 (66 atoms): 99 s on 16 vCPUs (AMD EPYC).", "r²SCAN+rVV10 relaxation of a slab in our DFT code, 2 runs (36 to 66 atoms): 46 to 258 s each on 16 vCPUs (AMD EPYC).", "r²SCAN+rVV10 single point of a slab in our DFT code, 3 runs (30 to 66 atoms): 26 to 157 s each on 16 vCPUs (AMD EPYC).", "r²SCAN+rVV10 relaxation of a slab in our DFT code (30 atoms): 119 s on 16 vCPUs (Intel Xeon)."]}